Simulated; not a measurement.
{"material": "amorphous SiO₂/largely crystalline HfO₂ with an oxide layer of 75% Yb and 25% Mg", "family": "dipole layers between amorphous silica and largely crystalline hafnia", "design": {"dopant": "Mg", "codopant": "Yb", "share": 75}, "added_cations_1e14_per_cm2": {"Mg": 1.81, "Yb": 5.44}, "method": "Learned potentials made this structure. NEP89 quenched the two films, and PET-MAD relaxed them, and then, with every mass set to 25 u, melted the middle of the stack at 5000 K, held it at 3200 K for 4.5 ps, cooled it to 1400 K in 9 ps and then to 100 K, and relaxed it. r²SCAN in VASP at 420 eV (PAW, Γ point, dipole correction) then relaxed it for up to 12 steps, towards 0.12 eV/Å. Atoms tagged 0 stayed where the potentials put them, and those tagged 2 moved as one body. A threshold shift is the vacuum step of a blank, which is the same stack with a layer of HfO₂, less this stack's. The learned potential is poor for open 4f shells, so it melted Lu in place of Yb, and only the DFT relaxation tells the two apart. There Yb is trivalent, with its 4f electrons held in the core, so their levels are left out of the gap. Our DFT code has no PAW file of Eu, Gd or Yb with 4f in the core, so VASP calculated these cells. The undoped ones are our DFT code's.", "check_against_measurements": "This method missed its check: for six elements, differences between mean shifts were 0.32 V off, where 0.25 was allowed and predicting no change gives 0.44. That supports a large change's direction, and not its size. The other quantities are unchecked. No measured shift was compared for Yb.", "limits": "There is no silicon channel, gate metal or fixed charge, and the layer was put at the interface by hand. The potentials have no explicit long-range electrostatics. PET-MAD's energies favour large dipoles more than r²SCAN's do, so it probably exaggerates differences between layers. The slab's free faces can set its gap. The melt's height is fixed by an assumed volume for each oxide, which the added thickness mostly repeats.", "note": "This is one small glass. Its step scatters from glass to glass by 0.6 to 1.2 V, depending on the layer, so only the mean of many is a prediction. A state's shares are of its weight inside VASP's PAW spheres, and another division would give other shares.", "zero_of_the_shifts": "The blank only adds HfO₂ to HfO₂, which should shift nothing, yet its vacuum step lies 0.26 ± 0.05 V from that of the stack with no layer, for an unknown cause. So the zero of these shifts is unsure by about that much, and those from the blank were mostly more negative than the measured ones.", "threshold_shift_of_all_cells_V": {"mean": -0.277, "standard_error": 0.067, "cells": 126, "mean_from_the_stack_with_no_layer": -0.003}, "r2SCAN": {"vacuum_step_hafnia_less_silica_eV": -0.536, "slab_gap_eV": 3.933, "highest_filled_state_shares": {"O": 0.91, "Si": 0.0, "Hf": 0.07, "Yb": 0.02, "Mg": 0.0}, "lowest_empty_state_shares": {"O": 0.21, "Si": 0.01, "Hf": 0.53, "Yb": 0.23, "Mg": 0.01}, "threshold_shift_V": -0.86, "largest_force_left_eV_per_angstrom": 0.285, "dopants": {"Mg": {"effective_coordination_number": 4.37, "oxygen_bond_angstrom": 2.041, "share_of_its_oxygens_on_Si": 0.44, "share_of_its_oxygens_on_Hf": 0.56}, "Yb": {"effective_coordination_number": 4.9, "oxygen_bond_angstrom": 2.202, "share_of_its_oxygens_on_Si": 0.27, "share_of_its_oxygens_on_Hf": 0.77}}, "Si_O_Si_bridges": 42, "oxygens_on_one_Si": 12, "O_O_bonds": 0}, "structure_from_the_learned_potentials": {"cell_angstrom": [10.5, 10.5, 29.0], "elements": "O O Si O Si O O O O O Si Si O O O O O O O Si O O Si O O O O O Si O O O O Si O Si O Si O O Si O O O Si O O O Si O Si Si Si Si Si O O O O O O O O O Si Si Si Si O Si O Si O O O Hf O O O O O O O Hf Hf O O O O O Hf Hf O O O O O O Hf Hf O O Hf O Hf O O Hf Hf O Hf Hf O O Hf O Hf O O Hf O O O O O O Hf O Hf O O Hf O O O Hf O Hf Hf O O Hf Hf O Yb O O O Yb Yb O Yb O Yb O O Mg O O Mg O O Yb", "tags": "1110110010000111110001001100101010111010100110110100000000110000011111112122121211122221112122111121111112211221122212222121222211221112112221121111111111111111111", "positions_angstrom": [[3.789, 4.246, 11.714], [10.385, 3.976, 9.513], [2.294, 0.503, 9.535], [2.556, 7.418, 8.793], [0.498, 2.813, 10.509], [5.069, 0.238, 14.709], [2.048, 0.667, 7.966], [3.734, 3.728, 6.032], [1.522, 9.624, 9.904], [0.396, 8.59, 7.748], [4.088, 7.032, 8.443], [5.14, 9.681, 6.914], [4.251, 5.845, 7.355], [9.348, 1.296, 13.132], [3.88, 8.817, 11.465], [4.44, 2.742, 13.975], [0.248, 7.408, 10.182], [0.287, 6.415, 12.83], [7.866, 5.01, 7.643], [4.957, 4.532, 6.717], [5.914, 10.472, 8.115], [8.317, 10.434, 9.253], [1.022, 4.642, 8.606], [4.654, 8.32, 7.653], [5.035, 0.62, 12.168], [6.144, 9.361, 10.338], [7.579, 8.41, 7.944], [7.849, 2.363, 8.383], [8.104, 2.034, 12.518], [9.134, 9.117, 5.872], [7.451, 1.646, 11.054], [1.551, 3.405, 7.694], [7.186, 4.263, 10.017], [1.189, 8.236, 9.096], [6.826, 1.999, 13.514], [9.898, 7.121, 11.572], [9.999, 2.915, 18.648], [7.139, 3.821, 8.463], [6.591, 4.945, 12.476], [9.204, 5.132, 5.5], [2.43, 4.846, 11.206], [6.347, 9.361, 5.838], [3.873, 10.435, 6.24], [2.25, 4.961, 9.598], [5.141, 2.242, 17.563], [7.524, 7.031, 5.757], [2.578, 6.493, 11.59], [1.798, 1.876, 10.266], [2.306, 0.413, 6.382], [3.866, 0.343, 9.872], [7.704, 5.474, 6.095], [7.001, 9.549, 8.938], [0.225, 5.644, 5.888], [2.143, 3.384, 6.152], [7.676, 8.526, 6.319], [5.615, 3.677, 7.934], [6.231, 4.824, 5.688], [2.024, 1.841, 5.649], [4.736, 6.769, 9.924], [8.708, 3.606, 12.223], [0.423, 7.21, 5.432], [0.58, 5.734, 7.482], [1.295, 9.807, 5.717], [1.266, 4.502, 5.323], [0.193, 8.676, 6.157], [4.08, 7.214, 11.354], [7.767, 4.762, 11.431], [8.343, 1.476, 9.703], [8.794, 5.97, 11.184], [5.318, 1.38, 13.6], [1.093, 3.891, 11.708], [4.794, 10.088, 10.961], [9.096, 6.843, 21.842], [5.364, 3.905, 17.499], [7.347, 9.596, 23.615], [5.599, 8.307, 23.236], [2.403, 3.023, 19.186], [2.101, 4.323, 21.652], [8.737, 5.198, 17.628], [3.85, 1.913, 23.674], [4.194, 8.266, 19.908], [2.677, 9.044, 17.267], [9.289, 5.34, 15.012], [9.103, 3.064, 23.24], [0.348, 0.479, 22.141], [5.604, 4.315, 21.655], [0.352, 1.913, 23.669], [7.778, 0.511, 19.854], [0.273, 5.43, 19.991], [7.47, 3.128, 19.327], [9.097, 8.308, 23.234], [2.383, 8.774, 19.52], [3.844, 9.597, 23.61], [7.348, 7.155, 23.662], [9.135, 2.345, 16.294], [3.719, 8.333, 14.96], [4.065, 5.341, 19.956], [2.369, 6.816, 18.538], [7.348, 5.724, 22.136], [5.585, 3.901, 19.602], [0.322, 8.54, 18.852], [5.437, 6.889, 17.628], [9.029, 9.459, 19.554], [0.169, 0.444, 20.09], [1.371, 1.431, 18.855], [3.846, 7.157, 23.662], [3.848, 4.352, 23.608], [10.084, 4.127, 16.433], [0.52, 9.153, 16.911], [0.344, 9.598, 23.606], [3.847, 5.726, 22.136], [8.984, 4.467, 19.479], [7.084, 5.577, 19.986], [7.352, 1.911, 23.677], [3.849, 0.479, 22.148], [0.35, 4.354, 23.603], [2.064, 4.933, 19.215], [5.602, 9.566, 21.657], [2.099, 6.846, 21.838], [5.603, 3.061, 23.242], [2.101, 1.593, 21.854], [1.548, 4.46, 17.09], [5.598, 6.84, 21.845], [1.083, 7.499, 15.643], [2.096, 9.569, 21.652], [9.101, 4.318, 21.652], [2.101, 3.065, 23.238], [5.602, 1.59, 21.86], [4.86, 4.724, 13.412], [1.146, 0.618, 16.985], [9.099, 1.594, 21.856], [7.35, 0.476, 22.149], [7.504, 8.225, 19.359], [7.354, 7.576, 15.174], [9.203, 10.294, 17.722], [2.097, 8.309, 23.231], [4.933, 2.108, 19.179], [5.83, 7.288, 19.531], [0.348, 5.728, 22.13], [7.353, 4.352, 23.61], [9.092, 9.569, 21.655], [8.23, 1.571, 18.102], [3.379, 10.421, 15.742], [0.349, 7.158, 23.658], [10.372, 1.126, 14.934], [9.819, 1.741, 10.332], [2.153, 0.906, 14.635], [0.596, 3.293, 14.744], [3.38, 7.012, 16.761], [2.194, 7.048, 13.874], [4.771, 6.823, 12.749], [9.321, 7.639, 14.427], [6.492, 1.475, 17.14], [2.617, 3.188, 15.35], [2.805, 0.183, 19.364], [9.98, 9.517, 15.242], [10.246, 4.494, 13.379], [9.194, 8.289, 12.383], [3.829, 1.754, 16.702], [5.557, 7.669, 14.4], [2.905, 5.156, 14.354], [5.371, 5.704, 15.078], [6.984, 5.914, 16.399]]}, "structure_after_r2SCAN": {"cell_angstrom": [10.5, 10.5, 29.0], "elements": "O O Si O Si O O O O O Si Si O O O O O O O Si O O Si O O O O O Si O O O O Si O Si O Si O O Si O O O Si O O O Si O Si Si Si Si Si O O O O O O O O O Si Si Si Si O Si O Si O O O Hf O O O O O O O Hf Hf O O O O O Hf Hf O O O O O O Hf Hf O O Hf O Hf O O Hf Hf O Hf Hf O O Hf O Hf O O Hf O O O O O O Hf O Hf O O Hf O O O Hf O Hf Hf O O Hf Hf O Yb O O O Yb Yb O Yb O Yb O O Mg O O Mg O O Yb", "tags": "1110110010000111110001001100101010111010100110110100000000110000011111112122121211122221112122111121111112211221122212222121222211221112112221121111111111111111111", "positions_angstrom": [[3.862, 4.179, 11.691], [10.401, 3.982, 9.533], [2.301, 0.478, 9.537], [2.556, 7.418, 8.793], [0.534, 2.783, 10.492], [5.206, 0.079, 14.634], [2.048, 0.667, 7.966], [3.734, 3.728, 6.032], [1.502, 9.615, 9.913], [0.396, 8.59, 7.748], [4.088, 7.032, 8.443], [5.14, 9.681, 6.914], [4.251, 5.845, 7.355], [9.535, 1.222, 12.967], [3.94, 8.749, 11.501], [4.646, 2.665, 13.955], [0.277, 7.326, 10.126], [0.328, 6.324, 12.762], [7.866, 5.01, 7.643], [4.957, 4.532, 6.717], [5.914, 10.472, 8.115], [8.337, 10.414, 9.193], [1.022, 4.642, 8.606], [4.654, 8.32, 7.653], [5.102, 0.593, 12.133], [6.166, 9.33, 10.33], [7.579, 8.41, 7.944], [7.849, 2.363, 8.383], [8.232, 1.936, 12.452], [9.134, 9.117, 5.872], [7.527, 1.597, 11.008], [1.551, 3.405, 7.694], [7.182, 4.249, 10.02], [1.189, 8.236, 9.096], [7.007, 1.812, 13.501], [9.943, 7.05, 11.518], [10.242, 2.592, 18.508], [7.139, 3.821, 8.463], [6.706, 4.765, 12.558], [9.204, 5.132, 5.5], [2.499, 4.783, 11.186], [6.347, 9.361, 5.838], [3.873, 10.435, 6.24], [2.276, 4.939, 9.585], [5.388, 1.996, 17.408], [7.524, 7.031, 5.757], [2.664, 6.425, 11.603], [1.849, 1.858, 10.271], [2.306, 0.413, 6.382], [3.865, 0.259, 9.875], [7.704, 5.474, 6.095], [7.001, 9.549, 8.938], [0.225, 5.644, 5.888], [2.143, 3.384, 6.152], [7.676, 8.526, 6.319], [5.615, 3.677, 7.934], [6.231, 4.824, 5.688], [2.024, 1.841, 5.649], [4.77, 6.737, 9.889], [8.819, 3.517, 12.139], [0.423, 7.21, 5.432], [0.58, 5.734, 7.482], [1.295, 9.807, 5.717], [1.266, 4.502, 5.323], [0.193, 8.676, 6.157], [4.16, 7.152, 11.346], [7.822, 4.677, 11.432], [8.394, 1.449, 9.648], [8.79, 5.932, 11.184], [5.47, 1.271, 13.583], [1.16, 3.848, 11.685], [4.811, 10.036, 10.967], [9.395, 6.494, 21.658], [5.627, 3.654, 17.305], [7.645, 9.246, 23.432], [5.898, 7.957, 23.052], [2.666, 2.75, 18.99], [2.4, 3.974, 21.468], [8.972, 4.946, 17.525], [4.149, 1.564, 23.491], [4.493, 7.998, 19.567], [2.863, 8.779, 17.09], [9.318, 5.12, 14.928], [9.402, 2.715, 23.056], [0.647, 0.13, 21.958], [5.903, 3.965, 21.472], [0.651, 1.564, 23.485], [8.066, 0.211, 19.679], [0.564, 5.107, 19.82], [7.74, 2.851, 19.134], [9.396, 7.958, 23.051], [2.666, 8.506, 19.276], [4.142, 9.248, 23.426], [7.646, 6.806, 23.479], [9.36, 2.113, 16.155], [3.852, 8.159, 14.841], [4.333, 5.04, 19.806], [2.696, 6.465, 18.257], [7.647, 5.375, 21.952], [5.876, 3.674, 19.407], [0.613, 8.248, 18.66], [5.903, 6.607, 17.554], [9.365, 9.199, 19.401], [0.467, 0.134, 19.92], [1.628, 1.178, 18.679], [4.144, 6.808, 23.478], [4.147, 4.003, 23.424], [10.251, 3.888, 16.301], [0.702, 8.935, 16.755], [0.643, 9.249, 23.423], [4.146, 5.377, 21.952], [9.263, 4.159, 19.336], [7.385, 5.283, 19.845], [7.651, 1.562, 23.493], [4.148, 0.13, 21.964], [0.649, 4.004, 23.42], [2.344, 4.655, 19.037], [5.901, 9.216, 21.474], [2.398, 6.496, 21.654], [5.902, 2.712, 23.059], [2.4, 1.244, 21.67], [1.705, 4.127, 16.946], [5.897, 6.49, 21.662], [0.988, 7.312, 15.491], [2.395, 9.22, 21.468], [9.399, 3.969, 21.469], [2.4, 2.716, 23.054], [5.9, 1.241, 21.677], [4.93, 4.644, 13.396], [1.459, 0.378, 16.797], [9.398, 1.244, 21.672], [7.649, 0.127, 21.965], [7.874, 7.94, 19.257], [7.506, 7.406, 15.025], [9.502, 10.032, 17.563], [2.396, 7.96, 23.048], [5.209, 1.885, 19.029], [6.196, 7.058, 19.45], [0.646, 5.379, 21.946], [7.652, 4.002, 23.427], [9.391, 9.219, 21.472], [8.46, 1.291, 17.955], [3.489, 10.277, 15.649], [0.648, 6.808, 23.474], [10.593, 0.985, 14.739], [9.896, 1.693, 10.196], [2.359, 0.832, 14.488], [0.756, 3.169, 14.596], [3.966, 6.804, 16.663], [2.252, 6.912, 13.883], [4.965, 6.697, 12.644], [9.458, 7.589, 14.321], [6.726, 1.2, 16.983], [2.755, 3.032, 15.293], [3.056, -0.086, 19.175], [10.174, 9.439, 15.073], [10.328, 4.39, 13.312], [9.297, 8.269, 12.3], [4.032, 1.542, 16.592], [5.727, 7.6, 14.244], [3.021, 5.033, 14.321], [5.425, 5.668, 15.065], [7.294, 5.634, 16.14]]}, "run_times": ["melt and quench of 2 cells with the learned potential PET-MAD, 64 runs (163 atoms): 2,110 to 5,695 s each on 4 vCPUs (AMD EPYC, Intel Xeon).", "r²SCAN relaxation in VASP, 128 runs (163 atoms): 940 to 15,876 s each on 16 vCPUs (AMD EPYC, Intel Xeon).", "HSE06 single point in VASP, 4 runs (163 atoms): 1,570 to 2,206 s each on 16 vCPUs (AMD EPYC)."]}